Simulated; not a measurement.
{"formula": "SrY(BO3)2", "space_group": "R-3", "property": "band gap", "method": {"name": "HSE06, without phonons or spin–orbit coupling", "program": "dft", "known_error": "In our tests HSE06 and r²SCAN disagreed on which magnets are half-metals, as on Co₂MnSi and Co₂FeSi, and we have no test of one spin's gap against measurement."}, "notes": ["HSE06 exaggerates a metal's splitting of the spins, and can make a half-metal of one that really has no such gap, or no moments.", "The calculation keeps the crystal's symmetry, so it could miss a gap that needs orbitals or charges to order, or atoms to pair.", "The remaining notes are on the crystal's structure and ground state.", "r²SCAN can give a metal moments that are too large, or that the real one lacks, and can choose the wrong order."], "caution": "The crystal's structure or ground state is in some doubt; see the notes after the results.", "values": {"band_gap_eV": 0.0, "gap_of_one_spin_eV": 7.33, "sizes_of_the_largest_moments_within_atomic_spheres_μB": {"O": 0.12}}, "structure": {"cell": {"a": 5.124, "c": 17.568}, "sites": [["Sr", "3a", 0, 0, 0], ["Y", "3b", 0, 0, 0.5], ["B", "6c", 0, 0, 0.244], ["O", "18f", 0.0295, 0.2804, 0.2445]], "relaxed_in": "r²SCAN", "starting_structure": "a calculated one from the Alexandria database"}, "ground_state": {"method": "r²SCAN", "program": "dft", "energy_above_hull_meV_per_atom": 117, "band_gap_eV": 0.0, "magnetic_order": "ferromagnetic", "kind_of_order_is_decided_in_this_method": false}, "notes_on_the_results": {"notes": ["It is a half-metal in HSE06: the majority spin has a gap of 7.33 eV, with the Fermi level about 1.2 eV above the gap's lower edge.", "In r²SCAN it is a half-metal too.", "The remaining notes are on the crystal's structure and ground state.", "The magnetic order is undecided, since a rougher run with opposed spins, which are slight within the atomic spheres, ended near or below parallel spins and wasn't followed up.", "The crystal's carriers and moments are those of holes in its anions' p bands. A functional without exact exchange spreads such holes too far, and so can a hybrid on the same symmetric structure. A real crystal would probably trap them, on single anions or in bonds between two, and not be a magnetic metal."]}, "run_times": {"this_property": ["HSE06 single point with band energies (10 atoms, 128 k-points, bands at 8 k-points, spin-polarised): 20 s on 16 vCPUs (AMD EPYC)."]}}